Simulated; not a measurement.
{"formula": "CuSb2Xe4F20", "space_group": "I-4", "property": "magnetic ordering temperature, exchange couplings and magnons", "method": {"name": "r²SCAN+U+rVV10 (U = 3 eV on Cu) fit to collinear orders' energies, with a classical Monte Carlo", "program": "The DFT code and UppASD 6.0.2", "known_error": "Our tests had too few crystals with such spins to give its error."}, "notes": ["These values belong to the calculated collinear order, which may well not be the real one, and another order would have others.", "The couplings are from the energies of collinear orders, with the relaxed crystal held. 6 runs were made, in cells of up to 54 atoms. The k-meshes have 16 to 27 points.", "The values leave out spin–orbit coupling.", "The remaining notes are on the crystal's structure and ground state.", "In our tests on five chlorides and bromides, the gap in r²SCAN with a U was up to 1.5 eV too narrow. We have tested no fluoride, whose gap may be several eV too narrow.", "With spin–orbit coupling a gap in r²SCAN+U+rVV10 is usually too narrow, so it needn't be nearer the real one than the gap without.", "r²SCAN+U+rVV10 can choose the wrong magnetic order, or give one to a crystal that really has none."], "caution": "The crystal's structure or ground state is in some doubt; see the notes after the results.", "structure": {"cell": {"a": 10.735, "c": 8.233}, "sites": [["Cu", "2a", 0, 0, 0], ["Sb", "2b", 0, 0, 0.5], ["Sb", "2c", 0, 0.5, 0.25], ["Xe", "8g", 0.1552, 0.2728, 0.8677], ["F", "4e", 0, 0, 0.267], ["F", "4f", 0, 0.5, 0.0192], ["F", "8g", 0.0263, 0.1765, 0.0164], ["F", "8g", 0.0507, 0.1683, 0.503], ["F", "8g", 0.117, 0.6316, 0.2557], ["F", "8g", 0.1365, 0.7682, 0.7755]], "relaxed_in": "r²SCAN+U+rVV10 (U = 3 eV on Cu)", "starting_structure": "a measured one from the Crystallography Open Database"}, "values": {"curie_temperature_K": null}, "ground_state": {"method": "r²SCAN+U+rVV10", "program": "dft", "energy_above_hull_meV_per_atom": 0, "magnetic_order": "ferromagnetic", "kind_of_order_is_decided_in_this_method": false}, "notes_on_the_results": {"notes": ["Without a U, this fit gave KCuF₃ five times its measured temperature, so with spins on Cu none of the figures below is given as a value.", "They are fitted to E = −Σ J e·e over pairs of unit vectors, so a positive J favours parallel spins. There are 2 couplings, out to 8.6 Å, which take in those of longer bonds. Of the couplings, 1 is too small to tell from none, and taken as none. The fit misses the energies by 0.00 meV per spin, where those energies span 0.01 meV per spin. The spins are Cu 1.0 μB, by the orders' net moments.", "No coupling reaches 0.01 meV, so its spins are as good as free, and there are no values.", "The remaining notes are on the crystal's structure and ground state.", "Its volume ends 7% smaller than in the measured structure from which it began. The calculation leaves out thermal and zero-point expansion.", "The magnetic order is undecided, since the lowest states are too close to rank with confidence. The spins lie 8.2 Å or more apart and hardly couple, so they would be paramagnetic at all but the lowest temperatures."]}, "run_times": {"this_property": ["r²SCAN+U+rVV10 single point, 6 runs (54 atoms, spin-polarised): from 32 s (16 k-points) to 76 s (18 k-points) on 16 vCPUs (AMD EPYC), summing to 4.9 min."]}}